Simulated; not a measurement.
{"material": "P6/mmm NbAu₂(10-10) on P4₂/mnm MoO₂(100)", "family": "joints between two conductors", "design": {"substrate": "MoO2 P4_2/mnm", "film": "NbAu2", "fit": 1}, "method": "One abrupt interface between two stoichiometric slabs in vacuum, at 0 K, with the film strained to the substrate. Indices are on the axes of each space group's standard setting. Each crystal was relaxed beforehand in r²SCAN+rVV10 in VASP. The learned potential PET-MAD ranked its faces and endings, and with D3 chose the arrangement, and but for magnetic metals and some other magnets set the film's thinning and inner displacements and each slab's far face, which DFT holds as they are. r²SCAN+rVV10 in our DFT code (PAW, 480 eV, dipole correction) relaxed up to 6 Å on each side of the interface, and the same atoms of each slab alone, for up to three pairs of endings. The values are those of the pair with the highest work of separation less the cost of its two cuts, which is the potential's less what the bare slabs gain in DFT.", "check_against_measurements": {"summary": "The works were compared with published values for 30 pairs. The 6 pairs of solid elements, whose values rest on estimated surface energies, were 0.27 J/m² off (root mean square), but the 24 of a metal on a carbide, nitride or boride, mostly measured as liquid drops and then raised by 28% (the median by which the solid metals' calculated surface energies exceed their liquids' measured surface tensions), were 1.3 J/m² too high on average, and their differences hardly beat predicting none (1.15 against 1.26 J/m²). The work functions of 41 faces, nearly all of elements, were 0.31 eV off, and 0.11 eV too low on average. Works between other compounds, and the distance, are unchecked. About a fifth of the library was added after this comparison: most of its magnets, ordered alloys and semimetals, every crystal of over 24 atoms, and those with Pr, Nd or a noble gas.", "properties": {"work of separation": {"bar": "missed, with an error in a change of 1.18 J/m², against a bar of 0.45 and 1.44 for predicting no change", "least_change_taken_as_resolved": "1.45 J/m²"}, "contact potential": {"bar": "missed, with an error in a change of 0.41 eV, against a bar of 0.30 and 0.82 for predicting no change", "least_change_taken_as_resolved": "0.45 eV"}}}, "warnings": ["MoO₂ is taken to have no magnetic order, and so has no spin here, whether or not r²SCAN would give it a moment.", "Nothing tests how far the two crystals would react in time, or whether this interface could be grown. Other faces, endings or oxygen contents can give very different values."], "substrate": {"formula": "MoO2", "space_group": "P4_2/mnm", "lattice_lengths_A": [4.912, 4.912, 2.706], "face": "(100)", "cells_in_the_ending": 1, "outer_planes_before_relaxing": "O, Mo at 1.1 Å, O at 2.1 Å, O at 2.5 Å", "on_the_relaxed_bare_face": "each element's outermost atom lies at a depth of 0.0 Å for O and 1.3 Å for Mo", "bare_work_function_eV": 6.27}, "film": {"formula": "NbAu2", "space_group": "P6/mmm", "lattice_lengths_A": [4.65, 4.65, 2.733], "face": "(10-10)", "cells_in_the_ending": 1, "outer_planes_before_relaxing": "Nb, Au at 1.3 Å, Au at 2.7 Å", "on_the_relaxed_bare_face": "each element's outermost atom lies at a depth of 0.0 Å for Nb and 0.8 Å for Au", "note": "The lattice lengths are the unstrained crystal's, and the bare levels the strained film's.", "bare_work_function_eV": 4.02}, "fit": "2 cells of NbAu₂(10-10) on 2 of MoO₂(100), with [1-21-3] along [001], in 26.6 Å² and 48 atoms; the film is strained by +4.4% and +0.2% in the plane and −1.5% along its normal", "values": {"work_of_separation_J_per_m2": 3.18, "shortest_distance_across_A": 1.92, "contact_potential_eV": -2.25}, "standard_errors": {}, "definitions": {"work_of_separation_J_per_m2": "The energy to part the interface into two relaxed slabs, with the film still strained.", "shortest_distance_across_A": "The shortest distance between an atom of the substrate and one of the film.", "contact_potential_eV": "The film's work function less the substrate's, on the bare faces that join."}, "search": ["the learned potential PET-MAD, with D3's dispersion, relaxed 30 placings of 3 pairs of endings, and has a work of separation of 3.06 J/m² for this one", "MoO₂ ends, before relaxing and in one cell of its face, in O, Mo at 1.1 Å, O at 2.1 Å, O at 2.5 Å", "NbAu₂ ends, before relaxing and in one cell of its face, in Nb, Au at 1.3 Å, Au at 2.7 Å"], "other_endings": [], "bonding": "shortest distance across 1.92 Å (Nb–O, the film's atom first); contacts within 1.17 times their covalent radii and 0.7 Å of both atoms' shortest: Nb–O 11.3 per nm² at 1.92–2.12 Å, Nb–Mo 7.5 per nm² at 2.72–2.73 Å, Au–Mo 7.5 per nm² at 3.27–3.31 Å", "structure": {"cell_A": [[-5.411, 0.0, 0.0], [-2.706, -4.912, 0.0], [0.0, 0.0, 38.4]], "symbols": "O Mo O O Mo O O Mo O O Mo O O Mo O O Mo O O Mo O O Mo O O Mo O O Mo O Au Au Nb Au Au Nb Au Au Nb Au Au Nb Au Au Nb Au Au Nb", "substrate_atoms": 30, "positions_from_the_learned_potential_A": [[-4.06, -4.74, 7.42], [-5.42, -4.89, 8.76], [-4.06, -1.14, 9.64], [-5.41, -3.51, 10.01], [-4.06, -2.47, 11.18], [-5.41, -1.38, 12.18], [-4.06, -3.84, 12.5], [-2.71, 0.0, 13.6], [-4.08, -1.11, 14.59], [-5.41, -3.59, 14.98], [-4.18, -2.42, 16.02], [-5.4, -1.24, 17.0], [-4.1, -3.69, 17.56], [-2.57, -0.09, 18.47], [-4.05, -1.3, 19.3], [-6.77, -4.74, 7.42], [-2.71, -4.89, 8.76], [-1.35, -1.14, 9.64], [-2.71, -3.51, 10.01], [-6.77, -2.47, 11.18], [-2.71, -1.38, 12.18], [-6.76, -3.84, 12.5], [0.0, 0.0, 13.6], [-1.33, -1.11, 14.61], [-2.7, -3.51, 15.05], [-6.64, -2.47, 16.06], [-2.7, -1.39, 16.95], [-6.73, -3.84, 17.53], [-2.8, -4.88, 18.51], [-1.3, -1.5, 19.18], [-6.07, -3.26, 30.98], [-2.7, -2.05, 29.68], [-6.76, -4.5, 28.41], [-2.7, -2.04, 27.02], [-4.73, -0.82, 25.8], [-3.38, -3.32, 24.44], [-5.96, -3.4, 23.13], [-2.63, -2.03, 21.94], [-6.74, -4.69, 20.76], [-4.72, -0.8, 30.98], [-4.05, -4.51, 29.68], [-5.41, -2.04, 28.41], [-4.05, -4.5, 27.02], [-6.09, -3.27, 25.8], [-2.04, -0.8, 24.45], [-4.9, -0.82, 23.13], [-4.03, -4.35, 21.34], [-5.5, -2.07, 20.56]], "relaxed_positions_A": [[-4.06, -4.74, 7.42], [-5.42, -4.89, 8.76], [-4.06, -1.14, 9.64], [-5.41, -3.51, 10.01], [-4.06, -2.47, 11.18], [-5.41, -1.38, 12.18], [-4.06, -3.84, 12.5], [-2.71, 0.0, 13.6], [-4.08, -1.1, 14.58], [-5.4, -3.6, 14.98], [-4.18, -2.41, 16.03], [-5.39, -1.19, 16.98], [-4.11, -3.67, 17.57], [-2.56, -0.08, 18.46], [-4.07, -1.25, 19.27], [-6.77, -4.74, 7.42], [-2.71, -4.89, 8.76], [-1.35, -1.14, 9.64], [-2.71, -3.51, 10.01], [-6.77, -2.47, 11.18], [-2.71, -1.38, 12.18], [-6.76, -3.84, 12.5], [0.0, 0.0, 13.6], [-1.33, -1.11, 14.6], [-2.7, -3.5, 15.05], [-6.63, -2.47, 16.07], [-2.71, -1.38, 16.94], [-6.72, -3.82, 17.51], [-2.82, -4.87, 18.49], [-1.27, -1.54, 19.14], [-6.08, -3.27, 30.99], [-2.71, -2.06, 29.7], [-6.77, -4.51, 28.43], [-2.71, -2.05, 27.04], [-4.74, -0.83, 25.81], [-3.39, -3.32, 24.42], [-6.01, -3.34, 23.15], [-2.66, -2.06, 21.86], [-6.72, -4.64, 20.74], [-4.73, -0.81, 30.99], [-4.06, -4.52, 29.7], [-5.42, -2.06, 28.43], [-4.06, -4.51, 27.04], [-6.1, -3.29, 25.81], [-2.03, -0.8, 24.42], [-4.81, -0.83, 23.16], [-4.04, -4.44, 21.49], [-5.5, -2.04, 20.58]], "largest_force_eV_per_A": 0.033}, "run_times": ["structure search with the learned potential PET-MAD and D3 (48 atoms): 173 s on 16 vCPUs (AMD EPYC).", "r²SCAN+rVV10 relaxation of a slab in our DFT code, 3 runs (18 to 48 atoms): 42 to 172 s each on 16 vCPUs (Intel Xeon).", "r²SCAN+rVV10 single point of a slab in our DFT code, 3 runs (18 to 48 atoms): 38 to 146 s each on 16 vCPUs (Intel Xeon)."]}